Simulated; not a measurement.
{"formula": "Mg2RhIr", "space_group": "Cm", "property": "Mössbauer parameters", "of": {"nucleus": "193Ir"}, "method": {"name": "r²SCAN", "program": "dft", "known_error": "These runs use's own PAW data, which differ from the ground state's."}, "notes": ["Spin–orbit coupling is left out, which can move the gradients at and beside Ir. In our tests it moved some heavy elements' by next to nothing, and Bi's in Bi₂Se₃ by over half."], "structure": {"cell": {"a": 9.895, "b": 2.867, "c": 4.637, "beta": 111.65}, "sites": [["Mg", "2a", 0, 0, 0], ["Mg", "2a", 0.2174, 0, 0.6068], ["Rh", "2a", 0.4671, 0, 0.4915], ["Ir", "2a", 0.7503, 0, 0.1181]], "relaxed_in": "r²SCAN", "starting_structure": "a calculated one from the Alexandria database"}, "values": {"sites": {"Ir": {"isomer_shift_mm_per_s": 0.54, "quadrupole_splitting_mm_per_s": -1.64, "Vzz_1e21_V_per_m2": -10.5, "asymmetry": 0.25, "Vzz_axis": "along b (towards a neighbouring Ir)"}}}, "ground_state": {"method": "r²SCAN", "program": "dft", "energy_above_hull_meV_per_atom": 31, "magnetic_order": "none"}, "notes_on_the_results": {"notes": ["The parameters are for atoms at rest. Velocities are for the γ ray of 73 keV. The splitting has the sign of eQVzz, for the ground level's tabulated quadrupole moment Q of +751 mb (Stone, IAEA, INDC(NDS)-0833, 2021).", "By Löwdin's projections in the DFT code, Ir's d orbitals hold 8.43 electrons, and dxy + dx²−y² − (dxz + dyz)/2 − dz² is +0.27, with z along the axis of Vzz. These counts move charge from anions to cations, so they compare only between sites with like neighbours, and to about 0.03 electron. A positive imbalance makes Vzz more positive, but uneven p orbitals, which aren't counted, often outweigh it.", "The isomer shift is against Ir metal, from the density at the nucleus by a straight line that is fitted to the measured shifts of 7 sites. So few sites make the known error itself unsure, and five of them are complex ions, which we calculated in salts of our own choice."]}, "run_times": {"this_property": ["r²SCAN single point with electric field gradients (4 atoms, 17,280 k-points): 55 s on 16 vCPUs (Intel Xeon).", "r²SCAN single point with electric field gradients on a coarser k-mesh as a check (4 atoms, 7,290 k-points): 3.8 min on 4 vCPUs (Intel Xeon).", "r²SCAN single point (4 atoms, 3,456 k-points): 22 s on 16 vCPUs (AMD EPYC).", "Together these used 36 vCPU-minutes."]}}